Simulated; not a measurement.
{"formula": "NiZr6N3", "space_group": "P2_1/m", "property": "orbital make-up of the electronic states", "method": {"name": "r²SCAN, with Löwdin's projections of the states", "program": "our DFT code", "known_error": "In our tests on 61 crystals, our DFT code and VASP agreed within 0.05 eV on a centre and 1 point on a share nine times in ten, but another choice of orbitals often changes a share by 10 to 60% of itself, and typically moves a centre by 0.1 eV, or by 0.3 for an early metal's d and 0.7 for a metal's p."}, "notes": ["Our DFT code projects the states on free atoms' orbitals, made orthogonal by Löwdin's method, and our own script averages over energy, so counts and shares are approximate.", "A shell's centre is the mean energy of the middle 80% of its filled states, over all its element's atoms, and its marks are the means around their 10% and 90% points. Its count includes its share of the bonds, so a formally empty shell has one too.", "What a shell has below the lowest energy that is counted, as in the 2s bands of N, O and F, is left out, so its count can be short.", "Energies are from the Fermi level, and states are counted down to −12 eV. A shell may have gaps between its marks, so its centre is a mean and needn't be a level. Weight in a distant band can pull a mark far out, and the centre too.", "Densities of states are of both spins, and are converged to about 5%, except beside narrow peaks and in dips. Those at the Fermi level are averaged over about 0.1 eV, so beside a steep edge they take in its tail.", "The rest of the states lies in shells that aren't named, such as most elements' outer s, or in no orbital, as between the atoms. Most metals' empty p shells aren't projected on, so their neighbours' counts and shares take in part of that weight."], "values": {"filled_shells": {"Ni 3d": {"electrons_per_atom": 8.8, "centre_eV": -2.09, "lower_mark_eV": -2.7, "upper_mark_eV": -1.1}, "Zr 4d": {"electrons_per_atom": 2.8, "centre_eV": -2.37, "lower_mark_eV": -5.4, "upper_mark_eV": -0.4}, "N 2p": {"electrons_per_atom": 4.1, "centre_eV": -4.91, "lower_mark_eV": -6.0, "upper_mark_eV": -3.4}}, "states_at_the_fermi_level_per_eV_per_atom": 0.48, "mean_states_per_eV_per_atom_in_ranges_from_the_fermi_level": {"−1.5 to 0 eV": 0.68, "−0.3 to 0 eV": 0.58, "0 to 0.3 eV": 0.46, "0 to 1.5 eV": 0.54}, "shares_at_the_fermi_level_percent": {"Zr 4d": 73, "Ni 3d": 13, "N 2p": 4, "the rest": 10}, "states_at_the_fermi_level_per_eV_per_atom_of_its_element": {"Ni 3d": 0.62, "Zr 4d": 0.59, "N 2p": 0.067}}, "structure": {"cell": {"a": 9.826, "b": 3.272, "c": 10.288, "beta": 110.73}, "sites": [["Ni", "2e", 0.1255, 0.25, 0.3862], ["Zr", "2e", 0.032, 0.25, 0.8656], ["Zr", "2e", 0.2676, 0.25, 0.1622], ["Zr", "2e", 0.4326, 0.25, 0.7219], ["Zr", "2e", 0.6517, 0.25, 0.5614], ["Zr", "2e", 0.6607, 0.25, 0.0615], ["Zr", "2e", 0.8657, 0.25, 0.3732], ["N", "2e", 0.224, 0.25, 0.7782], ["N", "2e", 0.461, 0.25, 0.3603], ["N", "2e", 0.8581, 0.25, 0.9837]], "relaxed_in": "r²SCAN", "starting_structure": "a calculated one from the Alexandria database"}, "ground_state": {"method": "r²SCAN", "program": "our DFT code", "energy_above_hull_meV_per_atom": 93, "magnetic_order": "none"}, "notes_on_the_results": {"notes": ["Within 1.5 eV of the Fermi level the density of states, per eV and atom and averaged over about 0.1 eV, is highest (0.80) at the lower end of that range. Within 1.5 eV of the Fermi level it is lowest (0.45) at +0.25 eV."]}, "run_times": {"this_property": ["Our DFT code, r²SCAN single point with density of states (20 atoms, 176 k-points, 980-point k-mesh for the density of states): 2.6 min on 16 vCPUs (Intel Xeon)."]}}